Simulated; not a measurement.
{"material": "amorphous Zr₄₇Cu₃₁Al₁₃Ni₉", "nominal_atomic_percent": {"Al": 13.0, "Cu": 31.0, "Ni": 9.0, "Zr": 47.0}, "how_its_cells_were_made": "The learned potential PET-MAD-S 1.6 cooled 6 melts of about 100 atoms (starting temperature 2000 to 2300 K) at 22 to 25 K/ps, with its pressure corrected to DFT's, to 45% of their starting temperature, and then to 300 K in a few ps. VASP, in r²SCAN at one k-point, without spin, then relaxed each glass's atoms and volume at 0 K. So fast a quench leaves more disorder than a real glass has, and the composition may really crystallise or unmix.", "cell": "Number 4 of 6. One cell's values scatter about the glass's.", "atoms_in_the_cell": {"Al": 13, "Cu": 31, "Ni": 9, "Zr": 47}, "structure": {"method": "A learned potential's quench, relaxed in r²SCAN by VASP.", "cubic_cell_side_angstrom": 12.047, "positions_angstrom": {"Al": [[7.2, 11.59, 7.95], [6.78, 4.25, 6.58], [8.57, 10.69, 2.44], [9.78, 4.21, 3.76], [11.23, 8.56, 6.81], [3.14, 10.89, 5.78], [3.84, 11.59, 8.28], [3.18, 9.2, 9.55], [0.03, 6.62, 1.59], [7.97, 7.12, 10.06], [0.15, 1.82, 1.73], [1.51, 7.41, 10.96], [3.85, 5.97, 11.24]], "Cu": [[0.75, 7.75, 8.59], [5.41, 0.12, 6.25], [6.67, 7.98, 5.29], [5.0, 0.96, 10.89], [7.51, 8.87, 8.29], [6.9, 1.52, 0.4], [10.1, 10.29, 0.44], [0.26, 8.95, 3.89], [3.08, 1.42, 9.61], [8.03, 3.59, 8.6], [10.64, 0.42, 10.25], [10.38, 8.57, 2.18], [11.08, 5.0, 11.71], [1.69, 0.11, 4.16], [9.91, 1.82, 3.16], [2.95, 1.89, 0.13], [7.27, 0.8, 2.79], [1.92, 11.94, 1.64], [7.65, 11.34, 0.22], [5.52, 7.83, 9.94], [9.52, 10.21, 7.33], [3.09, 3.99, 4.63], [11.26, 6.25, 7.26], [7.61, 1.8, 6.86], [8.17, 2.75, 4.71], [0.21, 2.97, 7.87], [10.44, 3.56, 1.37], [10.02, 8.08, 8.8], [4.19, 0.25, 3.9], [10.28, 3.0, 9.57], [12.03, 11.83, 0.12]], "Ni": [[9.66, 5.51, 9.2], [4.15, 4.04, 7.02], [4.16, 8.62, 4.92], [5.17, 2.1, 2.04], [6.09, 6.89, 7.56], [1.84, 10.1, 7.84], [2.52, 7.04, 1.12], [7.84, 8.15, 2.88], [7.39, 10.14, 6.16]], "Zr": [[9.25, 6.13, 1.71], [0.18, 5.18, 9.4], [1.41, 4.93, 6.36], [11.93, 11.07, 5.95], [0.44, 2.23, 10.88], [8.6, 6.61, 7.03], [1.9, 8.22, 6.05], [11.1, 6.65, 4.5], [4.63, 6.04, 5.56], [2.62, 11.41, 11.17], [7.47, 8.8, 0.47], [5.89, 5.13, 9.28], [5.42, 2.15, 8.32], [6.09, 10.35, 4.07], [7.87, 1.29, 10.04], [5.73, 10.59, 10.29], [8.47, 4.24, 11.22], [4.1, 8.79, 0.19], [2.82, 3.87, 9.28], [0.68, 9.33, 0.9], [7.47, 3.5, 2.05], [10.05, 0.85, 7.78], [5.05, 11.62, 1.29], [2.19, 6.67, 3.55], [10.6, 7.6, 11.27], [2.93, 1.82, 6.21], [5.18, 3.43, 11.7], [0.46, 4.26, 3.26], [8.79, 0.1, 5.02], [1.02, 0.58, 8.22], [11.38, 11.34, 2.96], [4.28, 4.86, 2.19], [12.01, 10.09, 9.73], [9.29, 9.08, 4.73], [9.6, 1.06, 0.64], [3.29, 6.65, 8.37], [6.45, 6.1, 0.42], [2.86, 9.81, 3.08], [5.09, 9.21, 7.24], [2.76, 2.23, 2.77], [9.9, 3.89, 6.67], [11.79, 1.91, 5.19], [7.46, 5.72, 4.17], [5.27, 7.6, 2.79], [5.54, 2.53, 4.62], [1.62, 4.51, 0.41], [8.91, 10.29, 10.09]]}}, "density": {"method": "The volume that VASP's r²SCAN gave after the learned potential's quench.", "known_error": "Against 31 measured amorphous metals it was 3% high on average, and its root-mean-square error in a change was 9%.", "g_per_cm3": 6.78}, "resistivity": {"method": "Calculated by the Kubo–Greenwood formula, in r²SCAN without spin, by our plane-wave PAW DFT code, at 500 eV on a shifted 3×3×3 mesh. The formula's delta function is broadened to a half-width of 0.1 eV at 1/e of its height. The conductivity is averaged over the axes. The structure is VASP's relaxed one, with no thermal motion, so the temperature enters only by the Fermi function. Spin–orbit coupling, localisation beyond the cell, and a real sample's impurities, voids and surfaces are left out.", "known_error": "It narrowly missed our bar on 93 measured amorphous metals with under 40% of Mn, Fe and Co. It was about 10% low on average, and the root-mean-square error of the logarithm was 26% (32% among films), against 53% for one constant. By a split made afterwards, the 71 that are based on transition metals give 21% against 28%, with 83% of clearly different pairs in the right order, where our bar is 85%. All ten that measure over 300 µΩ cm came out at 0.4 to 0.7 of that. Only one of the 93 held nitrogen, and none was a boride or phosphide of an early transition metal.", "at_300_k_microohm_cm": 175.0, "at_other_broadenings_microohm_cm": {"0.05 eV": 180.0, "0.2 eV": 177.0, "0.4 eV": 173.0}, "notes_on_the_results": {"cautions": ["Among the checked alloys that were calculated at 100 to 200 µΩ cm, one constant did as well as this method (22%), so a small difference from another such alloy may not be real."]}}, "density_of_states": {"method": "Our sums over the same levels, in r²SCAN without spin, by our plane-wave PAW DFT code, each broadened by exp(−x²/s²) with s = 0.15 eV, and counting both spins.", "known_error": "It wasn't checked against measurements. A measured Sommerfeld coefficient is larger than the bare one, by the electrons' coupling to vibrations and spins.", "at_the_fermi_level_per_ev_and_atom": 0.79}, "run_times": ["r²SCAN ground state and Kubo–Greenwood sums in our DFT code (100 atoms): 357 s on 16 vCPUs (AMD EPYC)."]}